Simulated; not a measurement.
{"formula": "LiMg4Ru2H13", "space_group": "P6_3/mmc", "property": "electric field gradients and quadrupole couplings", "method": {"name": "r²SCAN", "program": "dft", "known_error": "In our tests on 74 crystals, 83 quadrupole couplings of various elements lay typically 10% from the measured ones, and within 25% four times in five, though small ones can be far off."}, "notes": ["The gradients are for atoms at rest. Vzz is the tensor's principal value of largest size. A coupling is the size of eQVzz/h, for the isotope's tabulated quadrupole moment Q (Stone, IAEA, INDC(NDS)-0833, 2021). A site's number counts its element's sites in the structure's order.", "Our tests had no ²H.", "The remaining notes are on the crystal's structure and ground state.", "The gap in r²SCAN is typically 20 to 30% too narrow, by our tests."], "values": {"sites": {"Li": {"Vzz_1e21_V_per_m2": -0.28, "asymmetry": 0.0, "isotope": "7Li", "quadrupole_coupling_size_MHz": 0.268, "highest_NQR_line_MHz": 0.134}, "Mg1": {"Vzz_1e21_V_per_m2": -0.57, "asymmetry": 0.0, "Vzz_axis": "along c (towards a neighbouring H)", "isotope": "25Mg", "quadrupole_coupling_size_MHz": 2.74, "highest_NQR_line_MHz": 0.823}, "Mg2": {"Vzz_1e21_V_per_m2": 0.055, "asymmetry": 0.0, "Vzz_axis": "along c", "isotope": "25Mg", "quadrupole_coupling_size_MHz": 0.263, "highest_NQR_line_MHz": 0.079}, "Ru": {"Vzz_1e21_V_per_m2": 0.152, "asymmetry": 0.0, "isotope": "101Ru", "quadrupole_coupling_size_MHz": 1.69, "highest_NQR_line_MHz": 0.508}, "H1": {"Vzz_1e21_V_per_m2": 0.96, "asymmetry": 0.0, "isotope": "2H", "quadrupole_coupling_size_MHz": 0.066, "highest_NQR_line_MHz": 0.05}, "H2": {"Vzz_1e21_V_per_m2": 1.0, "asymmetry": 0.06, "isotope": "2H", "quadrupole_coupling_size_MHz": 0.069, "highest_NQR_line_MHz": 0.053}, "H3": {"Vzz_1e21_V_per_m2": 0.96, "asymmetry": 0.01, "isotope": "2H", "quadrupole_coupling_size_MHz": 0.066, "highest_NQR_line_MHz": 0.05}}}, "structure": {"cell": {"a": 4.673, "c": 18.259}, "sites": [["Li", "2c", "1/3", "2/3", 0.25], ["Mg", "4e", 0, 0, 0.149], ["Mg", "4f", "1/3", "2/3", 0.5526], ["Ru", "4f", "1/3", "2/3", 0.1044], ["H", "2b", 0, 0, 0.25], ["H", "12k", 0.1653, 0.3306, 0.0515], ["H", "12k", 0.5007, 1.0014, 0.6596]], "relaxed_in": "r²SCAN", "starting_structure": "a calculated one from the Materials Cloud three-dimensional crystals database, as copied in the data set Massive Atomic Diversity"}, "ground_state": {"method": "r²SCAN", "program": "dft", "energy_above_hull_meV_per_atom": 0, "magnetic_order": "none"}, "run_times": {"this_property": ["r²SCAN single point with electric field gradients (40 atoms, 128 k-points): 6 s on 16 vCPUs (AMD EPYC)."]}}